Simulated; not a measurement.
{"formula": "Fe3Si4", "space_group": "C2/m", "property": "relaxed structure and formation energy", "method": {"name": "r²SCAN", "program": "dft", "known_error": "On magnetic metals in our tests, it missed measured formation enthalpies by 0.08 eV per atom and volumes by 2% on average. Its competing phases and elements may have used one too. Put on one zero, their energies agreed within 0.13 meV per atom in nine of ten, but about one magnetic run in fifty ended in another state."}, "notes": ["A learned potential took the relaxation's first steps, and DFT finished it. No distortion of lower symmetry was looked for, except any that an order of spins or orbitals brings, so the crystal may be unstable against one.", "The hull is built from a list of measured and predicted phases of these elements, in the same method. Most of those were relaxed by a learned potential and then loosely by DFT, which in a few left the potential's cell as it was.", "In our tests the cohesive energies of 22 transition metals missed by 0.4 eV per atom on average, and a compound carries its elements' errors in proportion.", "The states at the Fermi level are averaged over about 0.1 eV.", "A label such as Fe1 counts that element's sites, in the structure's order.", "The formation energy is relative to ferromagnetic bcc Fe and diamond Si.", "Our list of phases has no other structure of this formula, so none was compared.", "r²SCAN puts the magnetic metals Cr, Fe and Co too low in energy beside many of their compounds, so one that has been made can seem unstable, most of all where that element is among its competing phases. In our tests, the formation energies of CoSb, Co₂P, Zr₂Co, HfCo₂, FeGe, FeSi and Cr₃Si lay about 0.1 to 0.2 eV per atom above measured ones, but those of Pt's alloys with Cr or Fe (CrPt₃, FePt, FePt₃ and Fe₃Pt) lay about as far below.", "r²SCAN can give a metal moments that are too large, or that the real one lacks, and can choose the wrong order."], "values": {"formation_energy_eV_per_atom": -0.079, "energy_above_hull_meV_per_atom": 200, "cohesive_energy_eV_per_atom": 4.75, "band_gap_eV": 0.0, "states_at_fermi_level_per_eV_per_atom": 0.31, "unenhanced_sommerfeld_coefficient_mJ_per_K2_per_mol_of_atoms": 0.73, "density_g_per_cm3": 5.06, "volume_Å3_per_atom": 13.13, "magnetic_order": "antiferromagnetic", "kind_of_order_is_decided_in_this_method": true, "net_moment_μB_per_formula_unit": 0.0, "dimensions_of_bonding": 3, "is_polar": false, "nearest_neighbours_Å": {"Fe–Si": 2.34, "Si–Si": 2.37}, "neighbours": {"Fe1": "6 Si (2 at 2.34 and 4 at 2.39 Å) and 2 Fe at 2.45 Å", "Fe2": "7 Si at 2.35 to 2.56 Å and 3 Fe (2 at 2.36 and 1 at 2.45 Å)", "Si1": "5 Fe at 2.34 to 2.45 Å and 2 Si at 2.61 Å", "Si2": "1 Si at 2.37 Å and 5 Fe (2 at 2.39, 2 at 2.43 and 1 at 2.56 Å)"}, "lowest_mixture_of_other_formulas": [{"formula": "FeSi", "space_group": "P2_13", "share_of_atoms": 0.571, "formation_energy_eV_per_atom": -0.276, "structure_is_from": "the Materials Project"}, {"formula": "FeSi2", "space_group": "Cmce", "share_of_atoms": 0.429, "formation_energy_eV_per_atom": -0.284, "structure_is_from": "the Materials Project"}], "energy_above_that_mixture_meV_per_atom": 200}, "structure": {"cell": {"a": 11.083, "b": 3.631, "c": 4.749, "beta": 105.84}, "sites": [["Fe", "2a", 0, 0, 0], ["Fe", "4i", 0.2102, 0, 0.3431], ["Si", "4i", 0.1808, 0, 0.8339], ["Si", "4i", 0.4367, 0, 0.6649]], "relaxed_in": "r²SCAN", "before_relaxation": {"source": "a guess, made by putting other elements into a known structure and scaling its cell", "space_group": "C2/m", "cell": {"a": 11.104, "b": 3.691, "c": 4.745, "beta": 105}, "sites": [["Fe", "2a", 0, 0, 0], ["Fe", "4i", 0.2147, 0, 0.3369], ["Si", "4i", 0.1718, 0, 0.8123], ["Si", "4i", 0.4286, 0, 0.6864]]}}, "run_times": {"relaxation_and_ground_state": ["The learned potential PET-OMat, first guess at the structure, which DFT may not use (7 atoms): 11 s on 4 vCPUs (AMD EPYC).", "r²SCAN single point, 2 runs (7 atoms): 8 s (120 k-points, spin-polarised) and 11 s (576 k-points, light settings) on 4 vCPUs (AMD EPYC).", "r²SCAN single point, 15 runs (spin-polarised): from 6 s (7 atoms, 420 k-points, light settings) to 15 s (14 atoms, 525 k-points) on 16 vCPUs (AMD EPYC), summing to 2.3 min.", "r²SCAN relaxation, 3 runs (spin-polarised): from 15 s (7 atoms, 420 k-points, 7 steps) to 25 s (14 atoms, 216 k-points, 9 steps) on 16 vCPUs (AMD EPYC), summing to 57 s.", "r²SCAN single point, 6 runs (spin-polarised, light settings): from 81 s (7 atoms, 576 k-points) to 2.8 min (14 atoms, 288 k-points) on 16 vCPUs (AMD EPYC), summing to 13 min.", "r²SCAN single point with band energies (14 atoms, 525 k-points, bands at 314 k-points, spin-polarised): 28 s on 16 vCPUs (AMD EPYC).", "Together these used 4.4 vCPU-hours."]}}